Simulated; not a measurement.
{"formula": "Ba2Mg3AgGe4", "space_group": "P-4m2", "property": "relaxed structure and formation energy", "method": {"name": "r²SCAN", "program": "dft", "known_error": "On alloys and other crystals with few anions or none in our tests, it missed measured formation enthalpies by 0.05 eV per atom and volumes by 1.5% on average. Its competing phases and elements may have used any of our builds. Put on one zero, their energies agreed within 0.13 meV per atom in nine of ten, but about one magnetic run in fifty ended in another state."}, "notes": ["A learned potential took the relaxation's first steps, and DFT finished it. No distortion of lower symmetry was looked for, except any that an order of spins or orbitals brings, so the crystal may be unstable against one.", "The hull is built from a list of measured and predicted phases of these elements, in the same method. Most of those were relaxed by a learned potential and then loosely by DFT, which in a few left the potential's cell as it was.", "In our tests the cohesive energies of 22 transition metals missed by 0.4 eV per atom on average, and a compound carries its elements' errors in proportion.", "The states at the Fermi level are averaged over about 0.1 eV.", "A label such as Mg1 counts that element's sites, in the structure's order.", "The formation energy is relative to bcc Ba, hcp Mg, fcc Ag and diamond Ge.", "Our list of phases has no other structure of this formula, so none was compared."], "structure": {"cell": {"a": 4.664, "c": 11.193}, "sites": [["Ba", "2g", 0, 0.5, 0.2477], ["Mg", "1a", 0, 0, 0], ["Mg", "2g", 0, 0.5, 0.629], ["Ag", "1b", 0.5, 0.5, 0], ["Ge", "1c", 0.5, 0.5, 0.5], ["Ge", "1d", 0, 0, 0.5], ["Ge", "2g", 0, 0.5, 0.8704]], "relaxed_in": "r²SCAN", "before_relaxation": {"source": "a calculated one from the Alexandria database", "space_group": "P-4m2", "cell": {"a": 4.662, "c": 11.397}, "sites": [["Ba", "2g", 0, 0.5, 0.2453], ["Mg", "1a", 0, 0, 0], ["Mg", "2g", 0, 0.5, 0.6324], ["Ag", "1b", 0.5, 0.5, 0], ["Ge", "1c", 0.5, 0.5, 0.5], ["Ge", "1d", 0, 0, 0.5], ["Ge", "2g", 0, 0.5, 0.8696]]}}, "values": {"formation_energy_eV_per_atom": -0.434, "energy_above_hull_meV_per_atom": 88, "cohesive_energy_eV_per_atom": 3.19, "band_gap_eV": 0.0, "states_at_fermi_level_per_eV_per_atom": 0.38, "unenhanced_sommerfeld_coefficient_mJ_per_K2_per_mol_of_atoms": 0.89, "density_g_per_cm3": 5.09, "volume_Å3_per_atom": 24.35, "magnetic_order": "none", "dimensions_of_bonding": 3, "is_polar": false, "nearest_neighbours_Å": {"Mg–Ge": 2.7, "Ag–Ge": 2.75, "Ba–Ge": 3.55}, "neighbours": {"Ba": "8 Ge (4 at 3.55 and 4 at 3.66 Å), 6 Mg (4 at 3.57 and 2 at 3.62 Å) and 2 Ag at 3.62 Å [1 more Ge at 4.22 Å]", "Mg1": "4 Ge at 2.75 Å, 4 Ag at 3.30 Å and 4 Ba at 3.62 Å", "Mg2": "5 Ge (1 at 2.70 and 4 at 2.74 Å) and 4 Ba at 3.57 Å", "Ag": "4 Ge at 2.75 Å, 4 Mg at 3.30 Å and 4 Ba at 3.62 Å", "Ge1 and Ge2": "4 Mg at 2.74 Å, 4 Ge at 3.30 Å and 4 Ba at 3.66 Å", "Ge3": "3 Mg (1 at 2.70 and 2 at 2.75 Å), 2 Ag at 2.75 Å and 4 Ba at 3.55 Å [1 more Ba at 4.22 Å]"}, "lowest_mixture_of_other_formulas": [{"formula": "BaMg4Ge3", "space_group": "P4/mmm", "share_of_atoms": 0.463, "formation_energy_eV_per_atom": -0.486, "structure_is_from": "the Materials Project"}, {"formula": "Ba2AgGe3", "space_group": "Fddd", "share_of_atoms": 0.347, "formation_energy_eV_per_atom": -0.621, "structure_is_by_analogy": true}, {"formula": "BaMg2Ge2", "space_group": "I4/mmm", "share_of_atoms": 0.132, "formation_energy_eV_per_atom": -0.556, "structure_is_from": "the Materials Project"}, {"formula": "Mg3Ag8", "space_group": "C2/m", "share_of_atoms": 0.058, "formation_energy_eV_per_atom": -0.133, "structure_is_from": "Alexandria"}], "energy_above_that_mixture_meV_per_atom": 88}, "notes_on_the_results": {"notes": ["No moments survive from a start with parallel spins."]}, "run_times": {"relaxation_and_ground_state": ["The learned potential PET-MAD, first guess at the structure, which DFT may not use (10 atoms): 15 s on 4 vCPUs (Intel Xeon).", "r²SCAN single point, 4 runs (10 atoms): from 7 s (128 k-points, light settings) to 24 s (384 k-points) on 4 vCPUs (AMD EPYC), summing to 71 s.", "r²SCAN relaxation, 2 runs (10 atoms): 14 s (192 k-points, 5 steps) and 19 s (384 k-points, 4 steps) on 16 vCPUs (AMD EPYC).", "r²SCAN single point with band energies (10 atoms, 196 k-points, bands at 101 k-points): 15 s on 16 vCPUs (AMD EPYC).", "Together these used 19 vCPU-minutes."]}}